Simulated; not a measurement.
{"formula": "Rb2Tl4O7", "space_group": "P-31m", "property": "refractive index and optical absorption", "method": {"name": "r²SCAN by independent particles, moved to HSE06's gap, without excitons, local fields, phonons or spin–orbit coupling", "program": "dft", "known_error": "In our tests on 54 crystals with direct gaps over 1.2 eV, it missed the refractive index measured below the gap by 3% on average, while Abbe numbers were about a quarter too high, and absorption near the edge was often only half the measured."}, "notes": ["The onsets share the error of HSE06's gap. In our tests on 150 semiconductors to which it gave 1 to 4 eV, HSE06 missed the measured gap by 0.3 eV on average, and was up to about 1 eV too narrow in ionic ones."], "caution": "Some of these results are doubtful; see the notes after them.", "values": {"refractive_index_at_long_wavelengths": 2.3, "electronic_permittivity": 5.27, "refractive_index_at_589_nm": 2.46, "refractive_index_at_589_nm_by_polarisation": {"across c": 2.52, "along c": 2.34}, "birefringence_at_long_wavelengths": 0.084, "birefringence_at_589_nm": 0.174, "abbe_number": null, "onset_of_direct_absorption_at_1_per_μm_eV": 1.4, "onset_above_band_gap_eV": 0.25, "onset_of_direct_absorption_at_10_per_μm_eV": 2.31, "direct_absorption_at_589_nm_per_μm": 8.8, "efficiency_of_an_ideal_solar_cell_0.5_μm_thick_by_direct_absorption_percent": 26.2}, "structure": {"cell": {"a": 5.871, "c": 7.504}, "sites": [["Rb", "2c", "1/3", "2/3", 0], ["Tl", "2d", "1/3", "2/3", 0.5], ["Tl", "2e", 0, 0, 0.2813], ["O", "1a", 0, 0, 0], ["O", "6k", 0.3638, 0, 0.3267]], "relaxed_in": "r²SCAN", "starting_structure": "a calculated one, made by putting other elements into a structure from the Materials Project or the Crystallography Open Database and relaxing it with the learned potential PET-OMat"}, "ground_state": {"method": "r²SCAN", "program": "dft", "energy_above_hull_meV_per_atom": 20, "magnetic_order": "none"}, "notes_on_the_results": {"notes": ["Every transition is moved up by 0.75 eV, which makes the least direct gap 1.19 eV, as in HSE06. The band gap in HSE06 is 1.15 eV, and without phonons nothing is absorbed between the two.", "The transition across r²SCAN's least direct gap, at Γ, is forbidden or nearly so: its Kane energy 2|p|²/m is under 0.01 eV. The first transition at that point whose mean Kane energy is 1 eV or more lies 0.48 eV higher.", "The polarisations' onsets lie close together: their spread, from where one reaches 1 per μm to where all do, is 0.04 eV.", "Up to 8 eV, the mean ε₂, smoothed by 0.1 eV, has peaks of 3.5 at 3.4 eV, 3.5 at 4.3 eV, 3.2 at 5.5 eV and 3.2 at 6.9 eV.", "Light of 589 nm lies above the direct gap, so the index there is the real part of a complex one, which we haven't tested and which can change fast with the wavelength. The mean index doesn't rise from 656 nm to 486, where it is 2.54 and 2.42, so it has no Abbe number.", "Sunlight (AM1.5G) offers 42.3 mA/cm² above the band gap of 1.15 eV, of which a film 500 nm thick on a mirror, with no reflection at its front, absorbs 33.4. With only the radiative loss of a perfect absorber with that gap, a film's efficiency would be 26.2%. That is as uncertain as the absorption near the edge.", "The shift exceeds the gap that it corrects, so the strength of the absorption near the edge is uncertain. If p, d or f levels of Tl form a band edge, spin–orbit coupling mixes them, which can brighten a weak or forbidden transition, though not one that parity forbids.", "The remaining notes are on the crystal's structure and ground state.", "In r²SCAN, a gap as narrow as this crystal's is often half the real one, or less."]}, "run_times": {"this_property": ["HSE06 single point with band energies (13 atoms, 81 k-points, bands at 4 k-points): 16 s on 16 vCPUs (AMD EPYC).", "r²SCAN single point with independent-particle optics (13 atoms, 180 k-points, 102 bands, k·p interpolation between the k-points): 68 s on 4 vCPUs (Intel Xeon).", "r²SCAN single point with independent-particle optics (13 atoms, 180 k-points, 1 k-point for the optics, 16 empty bands): 25 s on 4 vCPUs (Intel Xeon).", "Together these used 10 vCPU-minutes."]}}